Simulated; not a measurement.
{"material": "amorphous La₄₉Hf₃₁Al₂₀ oxide", "nominal_atomic_percent": {"Al": 7.53, "Hf": 11.68, "La": 18.46, "O": 62.34}, "how_its_cells_were_made": "The learned potential PET-MAD-S 1.6 cooled 6 melts of about 100 atoms (starting temperature 4300 to 4500 K) at 95 to 98 K/ps, with its pressure corrected to DFT's, to 45% of their starting temperature, and then to 300 K in a few ps. VASP, in r²SCAN+rVV10 without spin, then relaxed each glass's atoms and volume at 0 K. Springs kept the hot anions from pairing. So fast a quench leaves more disorder than a real glass has, and the composition may really crystallise or unmix.", "cell": "Number 4 of 6. One cell's values scatter about the glass's.", "atoms_in_the_cell": {"Al": 7, "Hf": 12, "La": 19, "O": 63}, "structure": {"method": "A learned potential's quench, last relaxed in r²SCAN+rVV10 by our DFT code.", "cubic_cell_side_angstrom": 11.411, "positions_angstrom": {"Al": [[1.84, 11.41, 5.05], [0.07, 1.66, 0.92], [11.36, 6.15, 8.58], [3.82, 1.93, 6.16], [0.84, 8.8, 7.51], [2.34, 6.07, 6.73], [7.25, 6.55, 2.44]], "Hf": [[0.32, 4.44, 0.04], [2.86, 1.69, 11.0], [0.1, 0.56, 7.87], [10.14, 7.77, 1.26], [3.54, 11.38, 8.15], [4.66, 5.93, 4.51], [3.09, 5.84, 10.12], [5.74, 0.09, 11.2], [6.96, 9.89, 3.4], [4.28, 1.02, 2.8], [10.21, 4.3, 6.57], [1.72, 3.41, 8.34]], "La": [[8.63, 10.02, 6.63], [3.96, 9.15, 5.34], [10.02, 4.7, 3.06], [5.06, 3.96, 0.95], [11.35, 7.47, 4.92], [4.6, 8.75, 1.06], [9.92, 1.44, 4.85], [6.68, 3.18, 4.53], [5.46, 8.07, 8.78], [8.77, 9.89, 10.34], [2.08, 6.75, 2.21], [7.43, 6.51, 6.2], [1.33, 9.68, 10.51], [8.0, 5.67, 10.31], [0.86, 10.43, 2.39], [9.07, 2.27, 9.51], [8.4, 1.18, 1.71], [5.39, 3.97, 8.4], [2.01, 3.55, 3.89]], "O": [[3.36, 7.79, 10.28], [10.77, 9.03, 6.58], [6.7, 6.11, 8.31], [7.56, 0.57, 10.49], [4.47, 2.19, 4.58], [0.22, 3.34, 1.8], [3.96, 7.58, 3.46], [3.99, 4.79, 2.94], [9.53, 0.69, 7.24], [9.68, 5.84, 5.35], [8.56, 3.3, 6.23], [0.42, 0.48, 5.87], [4.36, 11.08, 1.3], [3.24, 5.49, 8.09], [1.91, 1.36, 8.66], [10.77, 10.82, 9.3], [10.75, 9.52, 0.45], [5.98, 2.06, 2.34], [5.61, 4.57, 6.0], [9.95, 1.48, 0.06], [5.2, 10.66, 3.84], [8.98, 6.83, 2.63], [10.77, 0.84, 2.49], [3.18, 3.45, 9.75], [1.76, 9.75, 4.55], [7.04, 10.72, 1.46], [3.25, 2.31, 1.53], [2.52, 3.05, 6.52], [11.18, 2.76, 7.96], [8.26, 11.3, 4.04], [6.97, 5.4, 1.14], [4.96, 1.93, 10.95], [8.71, 7.76, 11.26], [5.84, 9.56, 10.61], [0.97, 2.64, 10.84], [0.99, 5.13, 9.59], [9.75, 5.55, 8.24], [2.85, 5.47, 5.21], [7.75, 8.94, 8.36], [0.41, 7.81, 8.92], [1.36, 0.41, 0.47], [7.49, 8.77, 5.04], [1.95, 7.78, 6.55], [0.71, 5.62, 3.58], [7.27, 3.56, 9.63], [11.33, 6.3, 0.87], [5.0, 5.49, 10.41], [3.61, 11.27, 10.16], [9.85, 4.28, 10.89], [3.19, 0.25, 6.09], [2.24, 8.91, 1.18], [2.28, 0.89, 3.61], [0.7, 5.41, 7.07], [6.7, 5.69, 3.91], [11.3, 8.34, 2.87], [1.66, 10.28, 8.0], [4.72, 1.61, 7.64], [11.15, 3.44, 4.96], [6.53, 8.15, 2.35], [4.59, 9.82, 7.59], [2.41, 5.21, 0.49], [8.67, 2.88, 3.32], [5.09, 7.28, 6.05]]}}, "density": {"method": "The volume that VASP's r²SCAN+rVV10 gave after the learned potential's quench.", "known_error": "It was 4% from the measured density (root mean square) in 45 oxide glasses and dense films.", "g_per_cm3": 6.68}, "thermal_conductivity": {"method": "Calculated by the harmonic theory of Allen and Feldman, in r²SCAN+rVV10 without spin, by our plane-wave PAW DFT code. That relaxed the cell's atoms again at its volume, to 0.003 eV/Å, and found its force constants by perturbation theory, at 500 eV and Γ. They were interpolated to 4×4×4 wavevectors, with the long-ranged forces of the Born charges. A mode's diffusivity sums its couplings to the others by the heat flux, and we gave that sum's delta function a Gaussian's standard deviation of 0.97 meV, which is four spacings of the lower half of the modes. The modes have Bose–Einstein statistics, and the structure is frozen at every temperature. Anharmonicity, the long free paths of sound waves, any electrons' heat and a film's interfaces are left out.", "known_error": "It usually reads low, and it failed its check on films. For about 55 bulk oxide glasses at room temperature, it gave a median 0.8 of the measured value, and 0.65 to 1.1 for eight in ten. About a quarter of those were measured as diffusivities, which we multiplied by our own heat capacities. For 19 oxide and nitride films the median was 0.8 too, but that range was 0.5 to 1.6, and it predicted the changes between one laboratory's films no better than assuming none. In–Zn and In–Ga–Zn oxides read 0.45 to 0.75, and no oxide of Hf or Zr could be checked. Other temperatures are nearly unchecked, and the cold values can be much lower still, as Si₃N₄'s was at 100 K.", "cautions": ["Some of these results are doubtful; see the notes after them."], "at_300_k_w_per_m_k": 0.75, "along_x_y_and_z_at_300_k_w_per_m_k": [0.746, 0.774, 0.73], "by_temperature_w_per_m_k": {"100 K": 0.413, "150 K": 0.545, "200 K": 0.639, "250 K": 0.705, "300 K": 0.75, "400 K": 0.806, "500 K": 0.836, "600 K": 0.854}, "notes_on_the_results": {"cautions": ["In this cell, some interpolated modes away from Γ are imaginary, and are left out."]}}, "dielectric_response": {"method": "Perturbation theory in r²SCAN+rVV10 by our DFT code, on a shifted 2×2×2 mesh, with the ions' part from the harmonic modes at Γ. One soft mode can dominate that part in a cell.", "known_error": "These weren't themselves checked against measurements. In 356 oxide cells both constants were a median 2% above those of a method in VASP, whose static constant erred by about 25% against measured oxides. That one was 1.6 to 1.8 times too high for five of nine films with much La or Zr, and only 0.4 to 0.6 of the four highest measured constants, those of Nb₂O₅, SrTa₂O₆, LaLuO₃ and a bismuth borate.", "electronic_dielectric_constant": 3.98, "static_dielectric_constant": 22.7, "mean_born_charges_e": {"Al": 2.77, "Hf": 4.66, "La": 4.13, "O": -2.44}}, "run_times": ["r²SCAN+rVV10 relaxation, perturbation theory with a field and Allen–Feldman sums in our DFT code (101 atoms): 881 s on 16 vCPUs (AMD EPYC)."]}